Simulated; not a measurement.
{"formula": "LaCuO3", "space_group": "R-3c", "property": "altermagnetism and spin splitting", "method": {"name": "r²SCAN", "program": "dft", "known_error": "Its classing of a given order agreed with a second analysis for all 137 antiferromagnets in our tests, and r²SCAN overstated the largest splitting by 40% in the one metal that we set against photoemission (Yang et al., arXiv:2405.12575)."}, "notes": ["In the calculated order, spins are opposed in all of the Cu–Cu pairs at 3.86 Å and in none at 5.42 Å. The real crystal's pattern can be another.", "A mean splitting is over a k-mesh with points where symmetry allows no splitting, which in our tests made it typically 5% too low, and can hide most of a small one.", "The search can miss an order that alternates from cell to cell, which would be no altermagnet. In our tests on 166 altermagnets that such a search had put below all other sorts of order, a missed one cut that lead by over 25% in a quarter of them, and lay below the altermagnet in two.", "The remaining notes are on the crystal's structure and ground state.", "The measured crystal that matches it was made under high pressure, and may be only metastable at normal pressure.", "r²SCAN can choose the wrong magnetic order, or give one to a crystal that really has none."], "caution": "The crystal's structure or ground state is in some doubt; see the notes after the results.", "values": {"is_altermagnet": true, "largest_spin_moment_within_a_sphere_μB": 0.71, "wave_type": "g", "mean_splitting_in_the_top_1_eV_of_filled_states_eV": 0.021, "mean_splitting_in_the_bottom_1_eV_of_empty_states_eV": 0.011, "largest_splitting_in_those_filled_states_eV": 0.117, "is_clearly_below_other_sorts_of_order": true, "best_other_order_less_best_altermagnet_meV_per_magnetic_atom": 79}, "structure": {"cell": {"a": 5.495, "c": 13.177}, "sites": [["La", "6a", 0, 0, 0.25], ["Cu", "6b", 0, 0, 0], ["O", "18e", 0.4471, 0, 0.25]], "relaxed_in": "r²SCAN", "starting_structure": "a measured one from the Crystallography Open Database"}, "ground_state": {"method": "r²SCAN", "program": "dft", "energy_above_hull_meV_per_atom": 0, "magnetic_order": "antiferromagnetic"}, "notes_on_the_results": {"notes": ["It is an altermagnet, of g-wave type. No translation or inversion takes one spin's atoms to the other's, but a twofold rotation does. So the two spins' bands are split, with a sign that changes across four surfaces through Γ. Of the orders that were searched, the best that isn't an altermagnet lies 79 meV per Cu higher. That compares the best order of each sort on the structure and k-points of the search's rougher runs, and so leaves out what each gains by relaxing.", "The splittings leave out spin–orbit coupling, and are between each band and the same band of the other spin at its k-point. The largest splitting found in the top 1 eV of the filled states is 0.12 eV, between −0.79 and −0.68 eV from the valence top, at a point near k = (0.2, 0.2, 1.2). Bands are paired in order of energy, which understates a splitting where they cross. Here k is in the reciprocal axes of the conventional cell.", "The remaining notes are on the crystal's structure and ground state.", "Without a U, the gap in r²SCAN of a compound with moments on an open d shell can be several times too narrow."]}}